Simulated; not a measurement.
{"series": "dissociative adsorption, as the reaction changes (crystal: GaAs; face: (110); cover of the other sites: none; at two top atoms that face each other across a trough (bare Ga and bare As))", "what_changes": "the reaction", "about": "These values are gathered from the members' own records, and the series may have further members that aren't given here. A pair of members is compared in the methods that have both. The methods disagree on it if two put it in opposite orders, each by more than any stated margin, and it's otherwise too close to tell if one is within that margin. Signs are counted likewise. A percentage is null where the mean size is within the margin. Agreement between methods doesn't show that they're right.", "quantities": [{"quantity": "the barrier from the lowest earlier minimum on the surface to the saddle, in eV", "methods_and_checks": ["Plane-wave PAW DFT on slabs in the DFT code, with no zero-point terms. A learned potential proposed the structures, r²SCAN+rVV10 converged them, and any other method is a single point on those. This sort of step missed our check against measurements. Against 3 measured activation energies of hydrides' and HCl's sticking on Si(001) and Ge(001), with zero-point terms added and the lowest of our mechanisms for each, r²SCAN+rVV10 was off by 0.33 eV on average (98% of their mean size), and too low in each. On the same structures the error was 0.26 eV (77%) in HSE06-D3(BJ), 0.21 eV (62%) in rev-vdW-DF2, 0.19 eV (57%) in RPBE. An apparent activation energy of sticking is only a rough measure of the saddle's energy from the gas. RPBE has no dispersion term, so can put a state that dispersion binds, as it does a large adsorbed molecule, far too high. The methods' agreement is therefore also counted without it."], "members": [{"member": "Al(CH₃)₃(g) → Al(CH₃)₂* + CH₃*", "r²SCAN+rVV10": 2.28, "HSE06-D3(BJ)": 2.41, "rev-vdW-DF2": 2.0, "RPBE": 2.04}, {"member": "AsH₂C(CH₃)₃(g) → AsHC(CH₃)₃* + H*", "r²SCAN+rVV10": 0.59, "HSE06-D3(BJ)": 0.62, "rev-vdW-DF2": 0.53, "RPBE": 0.57, "ωB97M-V": 0.87}, {"member": "AsH₃(g) → AsH₂* + H*", "r²SCAN+rVV10": 0.44, "HSE06-D3(BJ)": 0.46, "rev-vdW-DF2": 0.42, "RPBE": 0.47, "ωB97M-V": 0.74}, {"member": "CBr₄(g) → CBr₃* + Br*", "note": "Its own record lists a doubt.", "r²SCAN+rVV10": 0.31, "HSE06-D3(BJ)": 0.61, "rev-vdW-DF2": 0.34, "RPBE": 0.3}, {"member": "CCl₄(g) → CCl₃* + Cl*", "note": "Its own record lists a doubt.", "r²SCAN+rVV10": 0.39, "HSE06-D3(BJ)": 0.72, "rev-vdW-DF2": 0.41, "RPBE": 0.56}, {"member": "Ga(CH₃)₃(g) → Ga(CH₃)₂* + CH₃*", "note": "A path with no barrier was found."}, {"member": "Ga(C₂H₅)₃(g) → Ga(C₂H₅)₂* + C₂H₅*", "r²SCAN+rVV10": 0.02, "HSE06-D3(BJ)": 0.02, "rev-vdW-DF2": 0.04, "RPBE": 0.06, "ωB97M-V": 0.05}, {"member": "GaCl₃(g) → GaCl₂* + Cl*", "note": "Its own record says why its value may be off, so it's left out here."}, {"member": "H₂O(g) → OH* + H*", "r²SCAN+rVV10": 0.95, "HSE06-D3(BJ)": 1.04, "rev-vdW-DF2": 0.86, "RPBE": 0.91, "ωB97M-V": 1.12}, {"member": "H₂S(g) → SH* + H*", "r²SCAN+rVV10": 0.31, "HSE06-D3(BJ)": 0.36, "rev-vdW-DF2": 0.3, "RPBE": 0.31, "ωB97M-V": 0.52}, {"member": "In(CH₃)₃(g) → In(CH₃)₂* + CH₃*", "note": "A path with no barrier was found."}, {"member": "Mg(C₅H₅)₂(g) → MgC₅H₅* + C₅H₅*", "note": "Its value was withheld."}, {"member": "PH₂C(CH₃)₃(g) → PHC(CH₃)₃* + H*", "r²SCAN+rVV10": 0.92, "HSE06-D3(BJ)": 0.95, "rev-vdW-DF2": 0.83, "RPBE": 0.86, "ωB97M-V": 1.13}, {"member": "PH₃(g) → PH₂* + H*", "r²SCAN+rVV10": 0.67, "HSE06-D3(BJ)": 0.69, "rev-vdW-DF2": 0.63, "RPBE": 0.66, "ωB97M-V": 0.92}, {"member": "Sb(CH₃)₃(g) → Sb(CH₃)₂* + CH₃*", "note": "Its own record lists a doubt.", "r²SCAN+rVV10": 1.48, "HSE06-D3(BJ)": 1.62, "rev-vdW-DF2": 1.34, "RPBE": 1.4, "ωB97M-V": 1.73}, {"member": "SiH₄(g) → SiH₃* + H*", "r²SCAN+rVV10": 0.55, "HSE06-D3(BJ)": 0.47, "rev-vdW-DF2": 0.63, "RPBE": 0.85, "ωB97M-V": 0.66}, {"member": "Si₂H₆(g) → SiH₃* + SiH₃*", "r²SCAN+rVV10": 1.6, "HSE06-D3(BJ)": 1.54, "rev-vdW-DF2": 1.58, "RPBE": 1.64, "ωB97M-V": 1.73}, {"member": "Zn(CH₃)₂(g) → ZnCH₃* + CH₃*", "r²SCAN+rVV10": 0.04, "HSE06-D3(BJ)": 0.03, "rev-vdW-DF2": 0.09, "RPBE": 0.09, "ωB97M-V": 0.1}, {"member": "Zn(C₂H₅)₂(g) → ZnC₂H₅* + C₂H₅*", "r²SCAN+rVV10": 0.06, "HSE06-D3(BJ)": 0.06, "rev-vdW-DF2": 0.1, "RPBE": 0.1, "ωB97M-V": 0.12}], "agreement": {"margin": 0.03, "all methods but RPBE": {"on_each_member's_sign": {"agree": 13, "disagree": 0, "too_close_to_tell": 2}, "on_each_pair's_order": {"agree": 90, "disagree": 8, "too_close_to_tell": 7}}, "all methods": {"on_each_member's_sign": {"agree": 13, "disagree": 0, "too_close_to_tell": 2}, "on_each_pair's_order": {"agree": 89, "disagree": 9, "too_close_to_tell": 7}}, "HSE06-D3(BJ) against r²SCAN+rVV10": {"on_each_member's_sign": {"agree": 13, "disagree": 0, "too_close_to_tell": 2}, "on_each_pair's_order": {"agree": 92, "disagree": 6, "too_close_to_tell": 7}, "mean_difference": 0.066, "mean_absolute_difference_as_percent_of_the_mean_size": 12.2, "mean_absolute_difference_in_changes_between_members_as_percent_of_their_mean_size": 17.8}, "rev-vdW-DF2 against r²SCAN+rVV10": {"on_each_member's_sign": {"agree": 14, "disagree": 0, "too_close_to_tell": 1}, "on_each_pair's_order": {"agree": 98, "disagree": 1, "too_close_to_tell": 6}, "mean_difference": -0.034, "mean_absolute_difference_as_percent_of_the_mean_size": 9.3, "mean_absolute_difference_in_changes_between_members_as_percent_of_their_mean_size": 13.8}, "ωB97M-V against r²SCAN+rVV10": {"on_each_member's_sign": {"agree": 11, "disagree": 0, "too_close_to_tell": 1}, "on_each_pair's_order": {"agree": 61, "disagree": 1, "too_close_to_tell": 4}, "mean_difference": 0.172, "mean_absolute_difference_as_percent_of_the_mean_size": 27.0, "mean_absolute_difference_in_changes_between_members_as_percent_of_their_mean_size": 18.0}, "RPBE against r²SCAN+rVV10": {"on_each_member's_sign": {"agree": 14, "disagree": 0, "too_close_to_tell": 1}, "on_each_pair's_order": {"agree": 96, "disagree": 3, "too_close_to_tell": 6}, "mean_difference": 0.014, "mean_absolute_difference_as_percent_of_the_mean_size": 10.7, "mean_absolute_difference_in_changes_between_members_as_percent_of_their_mean_size": 17.3}}}, {"quantity": "the largest rise on the whole way from the reactants to the products, any desorption included, in eV", "methods_and_checks": ["Plane-wave PAW DFT on slabs in the DFT code, with no zero-point terms. A learned potential proposed the structures, r²SCAN+rVV10 converged them, and any other method is a single point on those. This sort of step missed our check against measurements. Against 3 measured activation energies of hydrides' and HCl's sticking on Si(001) and Ge(001), with zero-point terms added and the lowest of our mechanisms for each, r²SCAN+rVV10 was off by 0.33 eV on average (98% of their mean size), and too low in each. On the same structures the error was 0.26 eV (77%) in HSE06-D3(BJ), 0.21 eV (62%) in rev-vdW-DF2, 0.19 eV (57%) in RPBE. An apparent activation energy of sticking is only a rough measure of the saddle's energy from the gas. RPBE has no dispersion term, so can put a state that dispersion binds, as it does a large adsorbed molecule, far too high. The methods' agreement is therefore also counted without it."], "members": [{"member": "Al(CH₃)₃(g) → Al(CH₃)₂* + CH₃*", "r²SCAN+rVV10": 2.28, "HSE06-D3(BJ)": 2.41, "rev-vdW-DF2": 2.0, "RPBE": 2.04}, {"member": "AsH₂C(CH₃)₃(g) → AsHC(CH₃)₃* + H*", "r²SCAN+rVV10": 0.59, "HSE06-D3(BJ)": 0.62, "rev-vdW-DF2": 0.53, "RPBE": 0.57, "ωB97M-V": 0.87}, {"member": "AsH₃(g) → AsH₂* + H*", "r²SCAN+rVV10": 0.44, "HSE06-D3(BJ)": 0.46, "rev-vdW-DF2": 0.42, "RPBE": 0.47, "ωB97M-V": 0.74}, {"member": "CBr₄(g) → CBr₃* + Br*", "note": "Its own record lists a doubt.", "r²SCAN+rVV10": 0.31, "HSE06-D3(BJ)": 0.61, "rev-vdW-DF2": 0.34, "RPBE": 0.71}, {"member": "CCl₄(g) → CCl₃* + Cl*", "note": "Its own record lists a doubt.", "r²SCAN+rVV10": 0.39, "HSE06-D3(BJ)": 0.72, "rev-vdW-DF2": 0.41, "RPBE": 0.84}, {"member": "Ga(CH₃)₃(g) → Ga(CH₃)₂* + CH₃*", "note": "No saddle was found. Its own record lists a doubt.", "r²SCAN+rVV10": 0.0}, {"member": "Ga(C₂H₅)₃(g) → Ga(C₂H₅)₂* + C₂H₅*", "r²SCAN+rVV10": 0.02, "HSE06-D3(BJ)": 0.02, "rev-vdW-DF2": 0.04, "RPBE": 0.41, "ωB97M-V": 0.05}, {"member": "GaCl₃(g) → GaCl₂* + Cl*", "note": "Its own record says why its value may be off, so it's left out here."}, {"member": "H₂O(g) → OH* + H*", "r²SCAN+rVV10": 0.95, "HSE06-D3(BJ)": 1.04, "rev-vdW-DF2": 0.86, "RPBE": 0.91, "ωB97M-V": 1.12}, {"member": "H₂S(g) → SH* + H*", "r²SCAN+rVV10": 0.31, "HSE06-D3(BJ)": 0.36, "rev-vdW-DF2": 0.3, "RPBE": 0.31, "ωB97M-V": 0.52}, {"member": "In(CH₃)₃(g) → In(CH₃)₂* + CH₃*", "note": "A path with no barrier was found. The rise from the adsorbed complex is unknown."}, {"member": "Mg(C₅H₅)₂(g) → MgC₅H₅* + C₅H₅*", "note": "Its value was withheld."}, {"member": "PH₂C(CH₃)₃(g) → PHC(CH₃)₃* + H*", "r²SCAN+rVV10": 0.92, "HSE06-D3(BJ)": 0.95, "rev-vdW-DF2": 0.83, "RPBE": 0.86, "ωB97M-V": 1.13}, {"member": "PH₃(g) → PH₂* + H*", "r²SCAN+rVV10": 0.67, "HSE06-D3(BJ)": 0.69, "rev-vdW-DF2": 0.63, "RPBE": 0.66, "ωB97M-V": 0.92}, {"member": "Sb(CH₃)₃(g) → Sb(CH₃)₂* + CH₃*", "note": "Its own record lists a doubt.", "r²SCAN+rVV10": 1.48, "HSE06-D3(BJ)": 1.62, "rev-vdW-DF2": 1.34, "RPBE": 1.4, "ωB97M-V": 1.73}, {"member": "SiH₄(g) → SiH₃* + H*", "r²SCAN+rVV10": 0.55, "HSE06-D3(BJ)": 0.47, "rev-vdW-DF2": 0.63, "RPBE": 1.01, "ωB97M-V": 0.66}, {"member": "Si₂H₆(g) → SiH₃* + SiH₃*", "r²SCAN+rVV10": 1.6, "HSE06-D3(BJ)": 1.54, "rev-vdW-DF2": 1.58, "RPBE": 1.91, "ωB97M-V": 1.73}, {"member": "Zn(CH₃)₂(g) → ZnCH₃* + CH₃*", "r²SCAN+rVV10": 0.04, "HSE06-D3(BJ)": 0.03, "rev-vdW-DF2": 0.09, "RPBE": 0.33, "ωB97M-V": 0.1}, {"member": "Zn(C₂H₅)₂(g) → ZnC₂H₅* + C₂H₅*", "r²SCAN+rVV10": 0.06, "HSE06-D3(BJ)": 0.06, "rev-vdW-DF2": 0.1, "RPBE": 0.45, "ωB97M-V": 0.12}], "agreement": {"margin": 0.03, "all methods but RPBE": {"on_each_member's_sign": {"agree": 13, "disagree": 0, "too_close_to_tell": 2}, "on_each_pair's_order": {"agree": 90, "disagree": 8, "too_close_to_tell": 7}}, "all methods": {"on_each_member's_sign": {"agree": 13, "disagree": 0, "too_close_to_tell": 2}, "on_each_pair's_order": {"agree": 82, "disagree": 17, "too_close_to_tell": 6}}, "HSE06-D3(BJ) against r²SCAN+rVV10": {"on_each_member's_sign": {"agree": 13, "disagree": 0, "too_close_to_tell": 2}, "on_each_pair's_order": {"agree": 92, "disagree": 6, "too_close_to_tell": 7}, "mean_difference": 0.066, "mean_absolute_difference_as_percent_of_the_mean_size": 12.2, "mean_absolute_difference_in_changes_between_members_as_percent_of_their_mean_size": 17.8}, "rev-vdW-DF2 against r²SCAN+rVV10": {"on_each_member's_sign": {"agree": 14, "disagree": 0, "too_close_to_tell": 1}, "on_each_pair's_order": {"agree": 98, "disagree": 1, "too_close_to_tell": 6}, "mean_difference": -0.034, "mean_absolute_difference_as_percent_of_the_mean_size": 9.3, "mean_absolute_difference_in_changes_between_members_as_percent_of_their_mean_size": 13.8}, "ωB97M-V against r²SCAN+rVV10": {"on_each_member's_sign": {"agree": 11, "disagree": 0, "too_close_to_tell": 1}, "on_each_pair's_order": {"agree": 61, "disagree": 1, "too_close_to_tell": 4}, "mean_difference": 0.172, "mean_absolute_difference_as_percent_of_the_mean_size": 27.0, "mean_absolute_difference_in_changes_between_members_as_percent_of_their_mean_size": 18.0}, "RPBE against r²SCAN+rVV10": {"on_each_member's_sign": {"agree": 14, "disagree": 0, "too_close_to_tell": 1}, "on_each_pair's_order": {"agree": 86, "disagree": 12, "too_close_to_tell": 7}, "mean_difference": 0.151, "mean_absolute_difference_as_percent_of_the_mean_size": 29.9, "mean_absolute_difference_in_changes_between_members_as_percent_of_their_mean_size": 38.1}}}, {"quantity": "the saddle's energy from the gas, in eV"}, {"quantity": "the adsorption energy, in eV", "methods_and_checks": ["Plane-wave PAW DFT on slabs in the DFT code, with no zero-point terms. A learned potential proposed the structures, r²SCAN+rVV10 converged them, and any other method is a single point on those. This sort of step missed our check against measurements. Against 3 measured activation energies of hydrides' and HCl's sticking on Si(001) and Ge(001), with zero-point terms added and the lowest of our mechanisms for each, r²SCAN+rVV10 was off by 0.33 eV on average (98% of their mean size), and too low in each. On the same structures the error was 0.26 eV (77%) in HSE06-D3(BJ), 0.21 eV (62%) in rev-vdW-DF2, 0.19 eV (57%) in RPBE. An apparent activation energy of sticking is only a rough measure of the saddle's energy from the gas. RPBE has no dispersion term, so can put a state that dispersion binds, as it does a large adsorbed molecule, far too high. The methods' agreement is therefore also counted without it."], "members": [{"member": "Al(CH₃)₃(g) → Al(CH₃)₂* + CH₃*", "r²SCAN+rVV10": -1.23, "HSE06-D3(BJ)": -1.42, "rev-vdW-DF2": -0.94, "RPBE": 0.01}, {"member": "AsH₂C(CH₃)₃(g) → AsHC(CH₃)₃* + H*", "r²SCAN+rVV10": -1.02, "HSE06-D3(BJ)": -1.25, "rev-vdW-DF2": -0.8, "RPBE": -0.07, "ωB97M-V": -1.05}, {"member": "AsH₃(g) → AsH₂* + H*", "r²SCAN+rVV10": -0.66, "HSE06-D3(BJ)": -0.84, "rev-vdW-DF2": -0.5, "RPBE": -0.03, "ωB97M-V": -0.67}, {"member": "CBr₄(g) → CBr₃* + Br*", "note": "Its own record lists a doubt.", "r²SCAN+rVV10": -0.65, "HSE06-D3(BJ)": -0.86, "rev-vdW-DF2": -0.55, "RPBE": 0.41}, {"member": "CCl₄(g) → CCl₃* + Cl*", "note": "Its own record lists a doubt.", "r²SCAN+rVV10": -0.45, "HSE06-D3(BJ)": -0.57, "rev-vdW-DF2": -0.38, "RPBE": 0.29}, {"member": "Ga(C₂H₅)₃(g) → Ga(C₂H₅)₂* + C₂H₅*", "r²SCAN+rVV10": -1.33, "HSE06-D3(BJ)": -1.53, "rev-vdW-DF2": -1.06, "RPBE": 0.35, "ωB97M-V": -1.32}, {"member": "GaCl₃(g) → GaCl₂* + Cl*", "note": "Its own record lists a doubt.", "r²SCAN+rVV10": -2.27, "HSE06-D3(BJ)": -2.49, "rev-vdW-DF2": -2.0, "RPBE": -0.97}, {"member": "H₂O(g) → OH* + H*", "r²SCAN+rVV10": -0.97, "HSE06-D3(BJ)": -0.92, "rev-vdW-DF2": -0.79, "RPBE": -0.41, "ωB97M-V": -0.93}, {"member": "H₂S(g) → SH* + H*", "r²SCAN+rVV10": -0.86, "HSE06-D3(BJ)": -0.96, "rev-vdW-DF2": -0.74, "RPBE": -0.24, "ωB97M-V": -0.76}, {"member": "In(CH₃)₃(g) → In(CH₃)₂* + CH₃*", "note": "Its own record lists a doubt. A deeper minimum, in which a bond had already parted, isn't counted.", "r²SCAN+rVV10": -1.16, "HSE06-D3(BJ)": -1.32, "rev-vdW-DF2": -0.87, "RPBE": 0.16, "ωB97M-V": -1.11}, {"member": "Mg(C₅H₅)₂(g) → MgC₅H₅* + C₅H₅*", "note": "Its own record lists a doubt.", "r²SCAN+rVV10": -0.91, "HSE06-D3(BJ)": -1.2, "rev-vdW-DF2": -0.75, "RPBE": 0.43}, {"member": "PH₂C(CH₃)₃(g) → PHC(CH₃)₃* + H*", "r²SCAN+rVV10": -1.22, "HSE06-D3(BJ)": -1.42, "rev-vdW-DF2": -1.0, "RPBE": -0.23, "ωB97M-V": -1.21}, {"member": "PH₃(g) → PH₂* + H*", "r²SCAN+rVV10": -0.82, "HSE06-D3(BJ)": -0.96, "rev-vdW-DF2": -0.65, "RPBE": -0.18, "ωB97M-V": -0.78}, {"member": "Sb(CH₃)₃(g) → Sb(CH₃)₂* + CH₃*", "note": "Its own record lists a doubt.", "r²SCAN+rVV10": -1.14, "HSE06-D3(BJ)": -1.41, "rev-vdW-DF2": -0.91, "RPBE": -0.13, "ωB97M-V": -1.18}, {"member": "SiH₄(g) → SiH₃* + H*", "r²SCAN+rVV10": -0.35, "HSE06-D3(BJ)": -0.47, "rev-vdW-DF2": -0.28, "RPBE": 0.15, "ωB97M-V": -0.38}, {"member": "Si₂H₆(g) → SiH₃* + SiH₃*", "r²SCAN+rVV10": -0.62, "HSE06-D3(BJ)": -0.83, "rev-vdW-DF2": -0.51, "RPBE": 0.27, "ωB97M-V": -0.68}, {"member": "Zn(CH₃)₂(g) → ZnCH₃* + CH₃*", "r²SCAN+rVV10": -0.72, "HSE06-D3(BJ)": -0.82, "rev-vdW-DF2": -0.47, "RPBE": 0.24, "ωB97M-V": -0.68}, {"member": "Zn(C₂H₅)₂(g) → ZnC₂H₅* + C₂H₅*", "r²SCAN+rVV10": -1.0, "HSE06-D3(BJ)": -1.14, "rev-vdW-DF2": -0.71, "RPBE": 0.35, "ωB97M-V": -0.97}], "agreement": {"margin": 0.03, "all methods but RPBE": {"on_each_member's_sign": {"agree": 18, "disagree": 0}, "on_each_pair's_order": {"agree": 133, "disagree": 7, "too_close_to_tell": 13}}, "all methods": {"on_each_member's_sign": {"agree": 7, "disagree": 9, "too_close_to_tell": 2}, "on_each_pair's_order": {"agree": 82, "disagree": 60, "too_close_to_tell": 11}}, "HSE06-D3(BJ) against r²SCAN+rVV10": {"on_each_member's_sign": {"agree": 18, "disagree": 0}, "on_each_pair's_order": {"agree": 136, "disagree": 5, "too_close_to_tell": 12}, "mean_difference": -0.168, "mean_absolute_difference_as_percent_of_the_mean_size": 18.0, "mean_absolute_difference_in_changes_between_members_as_percent_of_their_mean_size": 18.6}, "rev-vdW-DF2 against r²SCAN+rVV10": {"on_each_member's_sign": {"agree": 18, "disagree": 0}, "on_each_pair's_order": {"agree": 138, "disagree": 3, "too_close_to_tell": 12}, "mean_difference": 0.193, "mean_absolute_difference_as_percent_of_the_mean_size": 20.0, "mean_absolute_difference_in_changes_between_members_as_percent_of_their_mean_size": 20.0}, "ωB97M-V against r²SCAN+rVV10": {"on_each_member's_sign": {"agree": 13, "disagree": 0}, "on_each_pair's_order": {"agree": 70, "disagree": 0, "too_close_to_tell": 8}, "mean_difference": 0.0115, "mean_absolute_difference_as_percent_of_the_mean_size": 4.1, "mean_absolute_difference_in_changes_between_members_as_percent_of_their_mean_size": 15.9}, "RPBE against r²SCAN+rVV10": {"on_each_member's_sign": {"agree": 7, "disagree": 9, "too_close_to_tell": 2}, "on_each_pair's_order": {"agree": 90, "disagree": 51, "too_close_to_tell": 12}, "mean_difference": 0.988, "mean_absolute_difference_as_percent_of_the_mean_size": 102.3, "mean_absolute_difference_in_changes_between_members_as_percent_of_their_mean_size": 86.1}}}, {"quantity": "the reaction energy, in eV", "methods_and_checks": ["Plane-wave PAW DFT on slabs in the DFT code, with no zero-point terms. A learned potential proposed the structures, r²SCAN+rVV10 converged them, and any other method is a single point on those. This sort of step missed our check against measurements. Against 3 measured activation energies of hydrides' and HCl's sticking on Si(001) and Ge(001), with zero-point terms added and the lowest of our mechanisms for each, r²SCAN+rVV10 was off by 0.33 eV on average (98% of their mean size), and too low in each. On the same structures the error was 0.26 eV (77%) in HSE06-D3(BJ), 0.21 eV (62%) in rev-vdW-DF2, 0.19 eV (57%) in RPBE. An apparent activation energy of sticking is only a rough measure of the saddle's energy from the gas. RPBE has no dispersion term, so can put a state that dispersion binds, as it does a large adsorbed molecule, far too high. The methods' agreement is therefore also counted without it."], "members": [{"member": "Al(CH₃)₃(g) → Al(CH₃)₂* + CH₃*", "r²SCAN+rVV10": -0.01, "HSE06-D3(BJ)": -0.19, "rev-vdW-DF2": 0.09, "RPBE": 0.96}, {"member": "AsH₂C(CH₃)₃(g) → AsHC(CH₃)₃* + H*", "r²SCAN+rVV10": -0.52, "HSE06-D3(BJ)": -0.74, "rev-vdW-DF2": -0.39, "RPBE": 0.38, "ωB97M-V": -0.51}, {"member": "AsH₃(g) → AsH₂* + H*", "r²SCAN+rVV10": -0.45, "HSE06-D3(BJ)": -0.61, "rev-vdW-DF2": -0.32, "RPBE": 0.17, "ωB97M-V": -0.42}, {"member": "CBr₄(g) → CBr₃* + Br*", "note": "Its own record lists a doubt.", "r²SCAN+rVV10": -1.76, "HSE06-D3(BJ)": -2.04, "rev-vdW-DF2": -1.47, "RPBE": -0.29}, {"member": "CCl₄(g) → CCl₃* + Cl*", "note": "Its own record lists a doubt.", "r²SCAN+rVV10": -1.52, "HSE06-D3(BJ)": -1.67, "rev-vdW-DF2": -1.29, "RPBE": -0.28}, {"member": "Ga(CH₃)₃(g) → Ga(CH₃)₂* + CH₃*", "note": "Its own record lists a doubt.", "r²SCAN+rVV10": -1.14, "HSE06-D3(BJ)": -1.29, "rev-vdW-DF2": -0.87, "RPBE": 0.1, "ωB97M-V": -1.1}, {"member": "Ga(C₂H₅)₃(g) → Ga(C₂H₅)₂* + C₂H₅*", "r²SCAN+rVV10": -1.51, "HSE06-D3(BJ)": -1.7, "rev-vdW-DF2": -1.21, "RPBE": 0.19, "ωB97M-V": -1.51}, {"member": "GaCl₃(g) → GaCl₂* + Cl*", "note": "Its own record says why its value may be off, so it's left out here."}, {"member": "H₂O(g) → OH* + H*", "r²SCAN+rVV10": -0.23, "HSE06-D3(BJ)": -0.12, "rev-vdW-DF2": -0.09, "RPBE": 0.29, "ωB97M-V": -0.17}, {"member": "H₂S(g) → SH* + H*", "r²SCAN+rVV10": -0.68, "HSE06-D3(BJ)": -0.76, "rev-vdW-DF2": -0.54, "RPBE": -0.07, "ωB97M-V": -0.62}, {"member": "In(CH₃)₃(g) → In(CH₃)₂* + CH₃*", "note": "Its own record lists a doubt. A deeper minimum, in which a bond had already parted, isn't counted.", "r²SCAN+rVV10": -1.51, "HSE06-D3(BJ)": -1.65, "rev-vdW-DF2": -1.19, "RPBE": -0.16, "ωB97M-V": -1.45}, {"member": "Mg(C₅H₅)₂(g) → MgC₅H₅* + C₅H₅*", "note": "Its value was withheld."}, {"member": "PH₂C(CH₃)₃(g) → PHC(CH₃)₃* + H*", "r²SCAN+rVV10": -0.33, "HSE06-D3(BJ)": -0.53, "rev-vdW-DF2": -0.22, "RPBE": 0.58, "ωB97M-V": -0.3}, {"member": "PH₃(g) → PH₂* + H*", "r²SCAN+rVV10": -0.28, "HSE06-D3(BJ)": -0.42, "rev-vdW-DF2": -0.16, "RPBE": 0.31, "ωB97M-V": -0.23}, {"member": "Sb(CH₃)₃(g) → Sb(CH₃)₂* + CH₃*", "note": "Its own record lists a doubt.", "r²SCAN+rVV10": -0.74, "HSE06-D3(BJ)": -0.99, "rev-vdW-DF2": -0.56, "RPBE": 0.32, "ωB97M-V": -0.74}, {"member": "SiH₄(g) → SiH₃* + H*", "r²SCAN+rVV10": -0.28, "HSE06-D3(BJ)": -0.42, "rev-vdW-DF2": -0.14, "RPBE": 0.37, "ωB97M-V": -0.28}, {"member": "Si₂H₆(g) → SiH₃* + SiH₃*", "r²SCAN+rVV10": -0.4, "HSE06-D3(BJ)": -0.64, "rev-vdW-DF2": -0.27, "RPBE": 0.5, "ωB97M-V": -0.45}, {"member": "Zn(CH₃)₂(g) → ZnCH₃* + CH₃*", "note": "In RPBE another of its products lies lower.", "r²SCAN+rVV10": -1.05, "HSE06-D3(BJ)": -1.19, "rev-vdW-DF2": -0.75, "RPBE": 0.11, "ωB97M-V": -1.05}, {"member": "Zn(C₂H₅)₂(g) → ZnC₂H₅* + C₂H₅*", "r²SCAN+rVV10": -1.3, "HSE06-D3(BJ)": -1.5, "rev-vdW-DF2": -1.01, "RPBE": 0.08, "ωB97M-V": -1.33}], "agreement": {"margin": 0.03, "all methods but RPBE": {"on_each_member's_sign": {"agree": 16, "disagree": 1}, "on_each_pair's_order": {"agree": 127, "disagree": 1, "too_close_to_tell": 8}}, "all methods": {"on_each_member's_sign": {"agree": 4, "disagree": 13}, "on_each_pair's_order": {"agree": 101, "disagree": 22, "too_close_to_tell": 13}}, "HSE06-D3(BJ) against r²SCAN+rVV10": {"on_each_member's_sign": {"agree": 16, "disagree": 0, "too_close_to_tell": 1}, "on_each_pair's_order": {"agree": 129, "disagree": 1, "too_close_to_tell": 6}, "mean_difference": -0.162, "mean_absolute_difference_as_percent_of_the_mean_size": 21.7, "mean_absolute_difference_in_changes_between_members_as_percent_of_their_mean_size": 13.2}, "rev-vdW-DF2 against r²SCAN+rVV10": {"on_each_member's_sign": {"agree": 16, "disagree": 0, "too_close_to_tell": 1}, "on_each_pair's_order": {"agree": 131, "disagree": 0, "too_close_to_tell": 5}, "mean_difference": 0.195, "mean_absolute_difference_as_percent_of_the_mean_size": 24.2, "mean_absolute_difference_in_changes_between_members_as_percent_of_their_mean_size": 14.2}, "ωB97M-V against r²SCAN+rVV10": {"on_each_member's_sign": {"agree": 14, "disagree": 0}, "on_each_pair's_order": {"agree": 87, "disagree": 0, "too_close_to_tell": 4}, "mean_difference": 0.0186, "mean_absolute_difference_as_percent_of_the_mean_size": 4.0, "mean_absolute_difference_in_changes_between_members_as_percent_of_their_mean_size": 7.3}, "RPBE against r²SCAN+rVV10": {"on_each_member's_sign": {"agree": 4, "disagree": 12, "too_close_to_tell": 1}, "on_each_pair's_order": {"agree": 104, "disagree": 19, "too_close_to_tell": 13}, "mean_difference": 1.02, "mean_absolute_difference_as_percent_of_the_mean_size": 126.0, "mean_absolute_difference_in_changes_between_members_as_percent_of_their_mean_size": 63.3}}}]}